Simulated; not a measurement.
{"formula": "SrMgB2O5", "space_group": "P2_1/c", "property": "a calculation that gave no result", "of": {"calculation": "band gap's change with temperature"}, "method": {"name": "the non-adiabatic theory of Allen, Heine and Cardona, with r²SCAN's electrons and harmonic phonons from displaced atoms in a supercell", "program": "VASP 6.6.1, and our DFT code for the ground state and the response to a field"}, "notes": ["The remaining notes are on the crystal's structure and ground state.", "The gap in r²SCAN is typically 20 to 30% too narrow, by our tests."], "structure": {"cell": {"a": 6.466, "b": 5.333, "c": 12.036, "beta": 102.59}, "sites": [["Sr", "4e", 0.1852, 0.1097, 0.1905], ["Mg", "4e", 0.347, 0.5857, 0.3945], ["B", "4e", 0.183, 0.0904, 0.4325], ["B", "4e", 0.3558, 0.6334, 0.1172], ["O", "4e", 0.1281, 0.1817, 0.8845], ["O", "4e", 0.1514, 0.6226, 0.8699], ["O", "4e", 0.2849, 0.082, 0.5493], ["O", "4e", 0.3774, 0.6036, 0.2303], ["O", "4e", 0.3978, 0.6493, 0.5666]], "relaxed_in": "r²SCAN", "starting_structure": "a calculated one from the Materials Project"}, "ground_state": {"method": "r²SCAN", "program": "our DFT code", "energy_above_hull_meV_per_atom": 0, "magnetic_order": "none"}, "notes_on_the_results": {"notes": ["It was stopped before it finished."]}, "run_times": {"this_calculation": ["Our DFT code, r²SCAN single point (36 atoms, 24 k-points): 11 s on 4 vCPUs (AMD EPYC).", "Our DFT code, r²SCAN DFPT permittivity and Born charges with their ground state (36 atoms, 24 k-points, further k-points of its own for the field's response): 32 s on 16 vCPUs (AMD EPYC)."]}}